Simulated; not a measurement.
{"formula": "Ag2Zr(SeO3)2F2", "space_group": "Cmce", "property": "point defect", "of": {"defect": "Zr on Ag's site", "site": ["Ag", "8d", 0.2204, 0, 0]}, "method": {"name": "HSE06 supercell at one k-point, with the atoms held where r²SCAN left them after a search in PBEsol, and corrected for its size", "program": "VASP 6.6.1, with our DFT code for the band gap and the permittivities, and pydefect 0.10.1 for the correction"}, "notes": ["Where Zr has a partly filled d or f shell, its levels are less sure, since its structures and spins come from semilocal functionals, and a hybrid too can misplace such a shell.", "Each charge's spin was chosen at a k-point that splits degenerate levels, and in PBEsol unless another came close there, so a higher one may be the true one. Only the nearest neighbours are listed, so longer bonds may be left out.", "The remaining notes are on the crystal's structure and ground state.", "r²SCAN puts Cu's and Ag's filled d levels too high, so such a compound's gap is typically 0.8 to 1.5 eV too narrow, and can close."], "caution": "Some of these results are doubtful; see the notes after them.", "structure": {"cell": {"a": 7.404, "b": 31.432, "c": 6.29}, "sites": [["Ag", "8d", 0.2204, 0, 0], ["Ag", "8e", 0.25, 0.2328, 0.25], ["Zr", "8e", 0.25, 0.1193, 0.25], ["Se", "8f", 0, 0.0756, 0.6623], ["Se", "8f", 0, 0.182, 0.8721], ["O", "8f", 0, 0.0243, 0.7364], ["O", "8f", 0, 0.2353, 0.9161], ["O", "16g", 0.183, 0.0741, 0.491], ["O", "16g", 0.1823, 0.1685, 0.0259], ["F", "8f", 0, 0.0933, 0.1215], ["F", "8f", 0, 0.1453, 0.3869]], "relaxed_in": "r²SCAN", "starting_structure": "a measured one from the Crystallography Open Database"}, "values": {"host_band_gap_eV": 3.75, "stable_charges": [3, 1, 0], "further_charges_may_be_stable": true, "transition_levels": [{"charges": "+3/+1", "above_valence_band_eV": 1.45, "below_conduction_band_eV": 2.3}, {"charges": "+1/0", "above_valence_band_eV": null, "below_conduction_band_eV": null}]}, "ground_state": {"method": "r²SCAN", "program": "our DFT code", "energy_above_hull_meV_per_atom": 0, "magnetic_order": "none"}, "notes_on_the_results": {"notes": ["Charges from +3 to +1 were calculated, in a supercell of 104 atoms whose images lie 9.7 Å apart. There, at one mean-value k-point, away from Γ, VASP relaxed 13 defect structures with PBEsol, and then, with r²SCAN, the best at each charge that the defect held. A relaxation stops, often at its first step in the second functional, once it is predicted to gain under 4 meV more in the first or 8 meV in the second, and that gain is counted. One that runs out of steps may have up to 50 meV left. The size correction (after Kumagai and Oba) uses a static permittivity of 8.8 to 10.7 by axis. Of two sites it is on the one that is lowest at a charge of +3, by 0.61 eV in PBEsol. Its other charges were started only there, and on another site its levels may differ.", "VASP then ran HSE06 on three of the defect's structures and on the perfect cell, with the atoms held. Those are the states that were stable in r²SCAN or might become so, with any other spin that lay lowest in PBEsol but that neither of the two could hold, and the hybrid hasn't tested any other charge. The valence-band top is the perfect cell's highest level, moved by r²SCAN's step from its k-point to the true top, and the gap of 3.8 eV is HSE06's by our DFT code.", "As the Fermi level rises through the gap, the defect's charge goes from +3 to +1, then 0. (+3/+1) lies 1.45 eV above the valence-band top and 2.30 eV below the conduction-band bottom. It takes more than one electron at once, but there the charge +2 lies 0.04 eV higher, so near that a negative U isn't shown. (+1/0) isn't settled: at a charge of 0, its electron might trap itself in so polar a crystal, and no distortion that would trap it was calculated. It isn't known whether the defect can turn negative.", "Counting from the valence-band top, the study from r²SCAN's energies, in the same gap, has (+3/+2) at 1.35 eV; (+2/+1) at 1.44 eV; (+1/0) not settled.", "At a charge of +3, it has 6 O at 2.07 to 2.23 Å, where Ag had 6 O at 2.44 to 2.66 Å. At a charge of +1, it has 6 O at 1.86 to 2.42 Å, where Ag had 6 O at 2.44 to 2.66 Å, and lies 0.3 Å off the site, and one O atom has moved 1.1 Å off its site.", "HSE06 often makes so wide a gap too narrow, by a few tenths of an eV or, in the widest, by over 2 eV, so levels may lie further from one edge or both than is given, and one just inside the true gap may be missed."], "on_the_method": {"known_error": "This sort of defect wasn't checked systematically, but donors' levels deeper than 0.1 eV were 0.3 eV from measured ones on average, and anion vacancies' 0.5 eV."}}, "run_times": {"this_property": ["Our DFT code, r²SCAN single point (52 atoms, 12 k-points): 22 s on 4 vCPUs (AMD EPYC).", "Our DFT code, HSE06 single point (52 atoms, 12 k-points): 2.9 min on 32 vCPUs (AMD EPYC).", "Our DFT code, r²SCAN single point with band energies (52 atoms, 32 k-points, bands at 4 k-points): 14 s on 16 vCPUs (AMD EPYC).", "Our DFT code, r²SCAN DFPT Γ-point phonons, permittivity and Born charges with their ground state (52 atoms, 32 k-points, further k-points of its own for the field's response): 7.3 min on 16 vCPUs (AMD EPYC).", "pydefect, finite-size charge corrections, 19 runs: 2 to 3 s each on 4 vCPUs (AMD EPYC), summing to 42 s.", "Its runs, timed or not, include those on the perfect crystal, and the semilocal search for the defect's structures."]}}